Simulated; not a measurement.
{"formula": "NH4I3", "space_group": "Pnma", "property": "refractive index and optical absorption", "method": {"name": "r²SCAN+rVV10 by independent particles, moved to HSE06's gap, without excitons, local fields, phonons or spin–orbit coupling", "program": "dft", "known_error": "In our tests on three crystals of molecules or rare-gas atoms the refractive index was 6 to 9% too high, partly because their relaxed cells are denser than the measured ones."}, "notes": ["Local fields, which are strong in a molecule or a molecular ion, would lower the index most along its bonds, and can halve the birefringence. If p, d or f levels of I form a band edge, spin–orbit coupling mixes them, which can brighten a weak or forbidden transition, though not one that parity forbids, and can shrink the spread between polarisations.", "The onsets rest on HSE06's gap, which is too narrow in such crystals, and leave out excitons, which lower a real edge and so take back much of that error, or reverse it. In our two tests, that gap lay 0.3 and 0.4 eV above the measured edge of absorption.", "Coordinates of k are in the reciprocal axes of the conventional cell.", "The remaining notes are on the crystal's structure and ground state.", "With spin–orbit coupling a gap in r²SCAN+rVV10 is usually too narrow, so it needn't be nearer the real one than the gap without."], "caution": "Some of these results are doubtful; see the notes after them.", "structure": {"cell": {"a": 10.712, "b": 6.556, "c": 9.499}, "sites": [["N", "4c", 0.1582, 0.25, 0.0189], ["H", "4c", 0.0693, 0.25, 0.0605], ["H", "4c", 0.2223, 0.25, 0.1], ["H", "8d", 0.1698, 0.1217, 0.9579], ["I", "4c", 0.1198, 0.25, 0.5473], ["I", "4c", 0.342, 0.25, 0.3376], ["I", "4c", 0.4172, 0.25, 0.7618]], "relaxed_in": "r²SCAN+rVV10", "starting_structure": "a calculated one from the Materials Project"}, "values": {"refractive_index_at_long_wavelengths": 2.35, "electronic_permittivity": 5.5, "refractive_index_at_589_nm": 2.7, "refractive_index_at_589_nm_by_polarisation": {"along a": 3.24, "along b": 1.88, "along c": 2.79}, "birefringence_at_long_wavelengths": 0.868, "birefringence_at_589_nm": 1.363, "abbe_number": null, "onset_of_direct_absorption_at_1_per_μm_eV": 2.65, "onset_above_band_gap_eV": 0.07, "onset_of_direct_absorption_at_10_per_μm_eV": 2.7, "direct_absorption_at_589_nm_per_μm": 0, "efficiency_of_an_ideal_solar_cell_0.5_μm_thick_by_direct_absorption_percent": 9.4}, "ground_state": {"method": "r²SCAN+rVV10", "program": "dft", "energy_above_hull_meV_per_atom": 0, "magnetic_order": "none"}, "notes_on_the_results": {"notes": ["Every transition is moved up by 0.62 eV, which makes the least direct gap 2.65 eV, as in HSE06. The band gap in HSE06 is 2.58 eV, and without phonons nothing is absorbed between the two.", "The transition across r²SCAN+rVV10's least direct gap, at a point near k = (0.03, 0.16, 0.39), is weak: its Kane energy 2|p|²/m is 0.34 eV, as a mean over polarisations (0.98 along a, 0.01 along b and 0.04 along c). That is summed over the 2 transitions within about 0.03 eV of the lowest. The first transition at that point whose mean Kane energy is 1 eV or more lies 0.30 eV higher. But absorption is strong just above that gap, so the transition across the least direct gap doesn't describe the edge.", "Some polarisation reaches 1 per μm at 2.65 eV, and at 2.89 eV all of them do, a spread of 0.23 eV. By axis, it is first reached at 2.65 eV along a, 2.89 eV along b and 2.65 eV along c.", "Up to 10 eV, the mean ε₂, smoothed by 0.1 eV, has peaks of 14 at 3.6 eV and 6.6 at 7.9 eV.", "The mean index rises by 0.5418 from 656 to 486 nm, for an Abbe number of 3.1, which doesn't count, since the crystal absorbs at or near those wavelengths.", "Sunlight (AM1.5G) offers 5.2 mA/cm² above the band gap of 2.58 eV, of which a film 500 nm thick on a mirror, with no reflection at its front, absorbs 4.5 by direct transitions. With only the radiative loss of a perfect absorber with that gap, a film's efficiency would be 9.4%.", "Spin–orbit coupling, which is left out, narrows the least direct gap by 0.26 eV, and may move the onsets by as much.", "The remaining notes are on the crystal's structure and ground state.", "In our tests on crystals of molecules, so narrow a gap in r²SCAN+rVV10 was typically 25 to 40% narrower than HSE06's, which may itself be too narrow."]}, "run_times": {"this_property": ["HSE06 single point with band energies (32 atoms, 16 k-points, bands at 5 k-points): 32 s on 32 vCPUs (AMD EPYC).", "r²SCAN+rVV10 single point with independent-particle optics (32 atoms, 24 k-points, 12-point k-mesh for the optics, 247 bands, k·p interpolation between the k-points): 93 s on 4 vCPUs (AMD EPYC).", "r²SCAN+rVV10 single point with independent-particle optics (32 atoms, 24 k-points, 1 k-point for the optics, 52 empty bands): 20 s on 16 vCPUs (Intel Xeon).", "Together these used 29 vCPU-minutes."]}}